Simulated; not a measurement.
{"title": "The resistivity that dilute Ir adds to Nb", "method": "Plane-wave PAW DFT in our DFT code, at 570 eV with a Fermi–Dirac smearing of 0.1 eV. In a small cell of 64 sites, r²SCAN relaxed each defect from one or more shaken starts with no symmetry, and the lowest end was searched for lower electronic and magnetic states in each functional but LAK, which is run without spin, and only where r²SCAN finds no moment. A moment that gains under 0.01 eV is dropped. That form, and up to two within 0.2 eV of it, were then relaxed with their symmetry held in a large cell of 216 sites at the crystal's own lattice, which chose between them. The resistivity is that of a lone defect in the infinite metal, to all orders in the large cell's self-consistent potential (on 4×4×4 k-points), and is averaged over its equivalent sites and orientations. One at.% is one defect for each 100 of the crystal's atoms. PBEsol, RPBE and LAK take the same structure, scaled to their own volume of the crystal. It's the cold, dilute limit, with no phonons, clusters or Kondo effect, and with no spin–orbit coupling unless that is named.", "our tests": "In our r²SCAN tests on about ten symmetric defects in six good metals, a denser mesh or a smearing of 0.04 eV changed the resistivity by at most 2%, and a cell of half the size by at most 4% (or 5% for one very weak scatterer). On 28 impurities' places, about twice as many fresh starts of the same kinds found nothing lower by more than about 0.01 eV, but other kinds of start often did. The functionals' spread is no bound on the error. Where H, B, C, N, O, F, P, S, Cl or Ar stands for a host atom, it was also searched from farther off that site. That found a lower form or pair at about one site in five, as their records say. Other guests had that search only in a few roomy hosts. About 600 of the searched sites also had a wider search in VASP, which led to a still lower form or pair at about 4% of them, so some of the rest probably have one too.", "lab check": "This method passed its lab check on elemental metals. The main method differed from the measured residual resistivities of 67 solutes and vacancies, in 12 elemental metals, by 30% on average, where our limit for passing is 35%. The 6 vacancies were off by a factor of 1.6 on average (5 too high), and the 12 solutes in cobalt by a factor of 1.6 on average (11 too low). The worst was a magnetic solute, too low by a factor of 4.9 in r²SCAN, but within a quarter in three other functionals. The main method differed from 6 less certain values, among them Ru's only two, by a factor of 2.3 on average. We found no measurement for Rh, Ir or a compound.", "host": {"formula": "Nb", "structure": "bcc", "space group": "Im-3m (229)", "a, b and c in r²SCAN, Å": [3.304, 3.304, 3.304]}, "defects": [{"defect": "Ir on the Nb site", "the added resistivity in the dilute limit, in µΩ·cm per at.%, as a mean over directions": {"r²SCAN": 1.89, "PBEsol": 1.83, "RPBE": 1.88, "LAK": 2.02}, "the methods' range, as % of their mean": 10, "that resistivity from the small cell, in r²SCAN": {"relaxed": 1.95, "with the host's atoms left on their sites": 1.71, "relaxed, with spin–orbit coupling": 1.97}, "the relaxed defect, in r²SCAN": {"nearest atoms' distances from it, Å (and those of their sites in the perfect crystal)": ["8 Nb at 2.82 (2.86)", "6 Nb at 3.29 (3.30)"], "largest move of a host atom, Å": 0.04, "swelling of the crystal at a fixed number of sites, Å³, from the stress": -5.8, "Bader charge, e": -1.97}, "search": {"starts": 1}}], "series": ["The resistivity of Ir in place of an atom in conductors for wiring", "The resistivity of foreign atoms on the Nb site of Nb"], "structures, in r²SCAN": {"crystal": {"primitive vectors, Å": [[-1.6522, 1.6522, 1.6522], [1.6522, -1.6522, 1.6522], [1.6522, 1.6522, -1.6522]], "atoms, Å": ["Nb 0 0 0"], "supercell, in primitive vectors": [[6, 0, 0], [0, 6, 0], [0, 0, 6]]}, "Ir on the Nb site": {"place in the crystal, Å": [0.0, 0.0, 0.0], "nearest atoms, from there": ["Ir 0 0 0", "Nb 1.629 1.629 -1.629", "Nb -1.629 -1.629 1.629", "Nb 1.629 -1.629 1.629", "Nb -1.629 1.629 -1.629", "Nb -1.629 1.629 1.629", "Nb 1.629 1.629 1.629", "Nb 1.629 -1.629 -1.629", "Nb -1.629 -1.629 -1.629", "Nb 3.292 0 0", "Nb -3.292 0 0", "Nb 0 3.292 0", "Nb 0 0 3.292", "Nb 0 -3.292 0", "Nb 0 0 -3.292", "Nb 0 -3.295 3.295", "Nb 0 3.295 -3.295", "Nb -3.295 0 3.295", "Nb 3.295 3.295 0", "Nb 3.295 0 3.295", "Nb -3.295 3.295 0", "Nb 0 3.295 3.295", "Nb 0 -3.295 -3.295", "Nb 3.295 0 -3.295", "Nb 3.295 -3.295 0", "Nb -3.295 0 -3.295", "Nb -3.295 -3.295 0"]}}, "run_times": ["r²SCAN relaxation of the perfect crystal in our DFT code (1 atoms): 4 s on 8 vCPUs (AMD EPYC).", "r²SCAN relaxations from several starts, without symmetry, in our DFT code (64 atoms): 1,041 s on 16 vCPUs (AMD EPYC 9755).", "r²SCAN search for lower electronic states in our DFT code (64 atoms): 1,865 s on 16 vCPUs (AMD EPYC 9755).", "PBEsol stresses of the perfect crystal, for its volume, in our DFT code (1 atoms): 7 s on 8 vCPUs (AMD EPYC).", "PBEsol search for lower electronic states in our DFT code (64 atoms): 336 s on 16 vCPUs (Intel Xeon 6975P-C).", "RPBE stresses of the perfect crystal, for its volume, in our DFT code (1 atoms): 7 s on 8 vCPUs (AMD EPYC).", "RPBE search for lower electronic states in our DFT code (64 atoms): 1,360 s on 16 vCPUs (AMD EPYC 9755).", "r²SCAN relaxation in our DFT code (216 atoms): 243 s on 16 vCPUs (Intel Xeon).", "r²SCAN residual resistivity in our DFT code, 3 runs (64 to 216 atoms): 80 to 461 s each on 16 vCPUs (AMD EPYC, Intel Xeon 6975P-C).", "PBEsol residual resistivity in our DFT code (216 atoms): 559 s on 16 vCPUs (AMD EPYC).", "RPBE residual resistivity in our DFT code (216 atoms): 601 s on 16 vCPUs (Intel Xeon).", "LAK stresses of the perfect crystal, for its volume, in our DFT code (1 atoms): 10 s on 8 vCPUs (AMD EPYC).", "LAK residual resistivity in our DFT code, in which at least one calculation stopped for want of memory: 917 s on 16 vCPUs (Intel Xeon).", "LAK residual resistivity in our DFT code (216 atoms): 292 s on 32 vCPUs (Intel Xeon).", "r²SCAN+SOC residual resistivity in our DFT code (64 atoms): 476 s on 16 vCPUs (AMD EPYC).", "r²SCAN single point on the perfect supercell in our DFT code, 2 runs (64 to 216 atoms): 40 to 60 s each on 16 vCPUs (AMD EPYC, Intel Xeon).", "PBEsol single point on the perfect supercell in our DFT code (216 atoms): 57 s on 16 vCPUs (AMD EPYC).", "RPBE single point on the perfect supercell in our DFT code (216 atoms): 57 s on 16 vCPUs (AMD EPYC).", "r²SCAN stresses of the perfect crystal, for its volume, in our DFT code (1 atoms): 8 s on 8 vCPUs (AMD EPYC)."]}